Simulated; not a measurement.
{"formula": "BiAsTeSe2", "space_group": "R3m", "property": "electronic permittivity and Born charges", "method": {"name": "HSE06 perturbation theory, with the ions held, on the structure from r²SCAN+rVV10", "program": "dft", "known_error": "In our tests of HSE06 on 19 crystals without moments, the electronic permittivity was typically 2% from the measured one, and at worst 35% too low."}, "notes": ["The structure's stability wasn't tested in HSE06.", "The remaining notes are on the crystal's structure and ground state.", "The ground state's two gaps alone don't show whether spin–orbit coupling has inverted the bands.", "Without spin–orbit coupling, the gap in r²SCAN+rVV10 of a compound of Pb, Bi or Po can be far wider than the real one, as it is in PbTe and Bi₂Te₃.", "With spin–orbit coupling a gap in r²SCAN+rVV10 is usually too narrow, unless the bands are inverted, so it needn't be nearer the real one than the gap without."], "caution": "Some of these results are doubtful; see the notes after them.", "values": {"electronic_permittivity": null, "refractive_index": null, "principal_refractive_indices": null, "birefringence": null, "reflectance_below_the_gap": null, "electronic_polarisability_Å3_per_formula_unit": null, "electronic_permittivity_tensor": null, "born_charges_e": null}, "structure": {"cell": {"a": 4.049, "c": 29.335}, "sites": [["Bi", "3a", 0, 0, 0], ["As", "3a", 0, 0, 0.21], ["Te", "3a", 0, 0, 0.8235], ["Se", "3a", 0, 0, 0.3888], ["Se", "3a", 0, 0, 0.601]], "relaxed_in": "r²SCAN+rVV10", "starting_structure": "a calculated one, made by putting other elements into a structure from the Materials Project or the Crystallography Open Database and relaxing it with the learned potential PET-OMat"}, "ground_state": {"method": "r²SCAN+rVV10", "program": "dft", "energy_above_hull_meV_per_atom": 10, "magnetic_order": "none"}, "notes_on_the_results": {"notes": ["The numbers that follow are only as calculated, and are too unsure to count as results. The response to a field didn't converge with the k-points of our usual mesh, and no finer one was run.", "Electronic permittivity ε∞, with the ions held: 21.00 in the plane of a and b and 11.52 along c, with a mean of 17.84. Well below the gap and above the vibrations, the mean gives a refractive index of 4.224, and the birefringence is 1.189, with the lower index for a field along c.", "Born charges in e, as means over directions: Bi +5.98 (principal values +3.30, +7.32 and +7.32), As +5.96 (principal values +2.32, +7.78 and +7.78), Te −2.33 (principal values −3.60, −3.60 and +0.21), Se1 −3.85 (principal values −4.76, −4.76 and −2.02), Se2 −5.76 (principal values −6.73, −6.73 and −3.82).", "Where the gap without exact exchange is narrow or closed, as it is here, HSE06's electronic permittivity can be far off.", "Spin–orbit coupling more than halves the gap in r²SCAN+rVV10, so these values, which leave it out, may be far off."]}, "run_times": {"this_property": ["HSE06 single point (5 atoms, 64 k-points): 15 s on 16 vCPUs (AMD EPYC).", "HSE06 DFPT permittivity and Born charges with their ground state (5 atoms, 64 k-points): 11 min on 16 vCPUs (AMD EPYC).", "Together these used 2.9 vCPU-hours."]}}